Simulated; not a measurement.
{"formula": "PdSnS", "space_group": "Pca2_1", "property": "Seebeck coefficient against doping and temperature", "of": {"carriers": "electrons"}, "method": {"name": "Boltzmann equation at a constant relaxation time, on r²SCAN's bands with spin–orbit coupling", "program": "The DFT code and BoltzTraP2 26.3.1", "known_error": "In our tests on 18 doped crystals with gaps under 1 eV in r²SCAN, it missed 76 measured coefficients by 24 μV/K in the median, and nine in ten by under 100."}, "notes": ["BoltzTraP2 interpolated the bands from 550 k-points that symmetry leaves distinct, and misses further points near the edges by about 2 meV.", "The undoped values hang on the gap, and the coefficient above all on the assumption that electrons and holes have the same relaxation time.", "Each mass is that of one parabolic band with as many electrons and the same conductivity or Seebeck coefficient. Those are of the electrons alone, and count the undoped crystal's own among them.", "The values without an axis are for grains of all orientations side by side.", "While one sign of carrier conducts, the coefficient depends on how the relaxation time changes with energy, and not on its length. The second set of values has scattering in proportion to the density of states, which in doped crystals missed measurements by more, nearly always falling short, and sometimes had the wrong sign.", "Doping only moves the Fermi level in the static crystal's bands, which is crude at 10²¹ per cm³. Phonon drag and polarons are left out, and whether the crystal can be so doped or so heated isn't calculated."], "caution": "Some of these results are doubtful; see the notes after them.", "values": {"net_doping_per_cm3": [1e+18, 1e+19, 1e+20, 1e+21], "seebeck_coefficient_microvolt_per_K": {"300 K": [-295, -222, -105, -36], "600 K": [-90, -153, -181, -72], "900 K": [-66, -82, -169, -103]}, "seebeck_coefficient_with_scattering_by_density_of_states_microvolt_per_K": {"300 K": [-260, -119, -23, -13], "600 K": [-153, -150, -79, -24], "900 K": [-112, -114, -107, -38]}, "seebeck_coefficient_by_axis_microvolt_per_K": {"a": {"300 K": [-335, -222, -104, -31], "600 K": [-191, -222, -181, -68], "900 K": [-150, -160, -195, -101]}, "b": {"300 K": [-202, -222, -107, -40], "600 K": [60, -32, -180, -76], "900 K": [52, 33, -115, -105]}, "c": {"300 K": [-328, -222, -104, -38], "600 K": [-160, -202, -182, -73], "900 K": [-126, -138, -190, -103]}}, "conductivity_over_relaxation_time_1e18_per_ohm_m_s": {"300 K": [0.2, 1.3, 9.3, 59], "600 K": [2.0, 2.3, 8.3, 57], "900 K": [6.3, 6.5, 9.5, 54]}, "conductivity_over_relaxation_time_by_axis_1e18_per_ohm_m_s": {"a": {"300 K": [0.2, 1.4, 9.4, 55], "600 K": [1.7, 2.0, 8.3, 53], "900 K": [5.1, 5.4, 8.9, 50]}, "b": {"300 K": [0.17, 1.0, 7.1, 51], "600 K": [2.1, 2.2, 6.6, 49], "900 K": [7.1, 7.1, 8.6, 46]}, "c": {"300 K": [0.24, 1.6, 11, 71], "600 K": [2.1, 2.6, 10, 68], "900 K": [6.7, 6.9, 11, 64]}}, "undoped_seebeck_coefficient_microvolt_per_K": {"300 K": -156, "600 K": -82, "900 K": -64}, "undoped_seebeck_coefficient_with_scattering_by_density_of_states_microvolt_per_K": {"300 K": -280, "600 K": -153, "900 K": -112}, "undoped_seebeck_coefficient_by_axis_microvolt_per_K": {"a": {"300 K": -272, "600 K": -187, "900 K": -149}, "b": {"300 K": 45, "600 K": 70, "900 K": 54}, "c": {"300 K": -251, "600 K": -155, "900 K": -124}}, "undoped_conductivity_over_relaxation_time_1e18_per_ohm_m_s": {"300 K": 0.13, "600 K": 2.0, "900 K": 6.3}, "undoped_conductivity_over_relaxation_time_by_axis_1e18_per_ohm_m_s": {"a": {"300 K": 0.11, "600 K": 1.6, "900 K": 5.1}, "b": {"300 K": 0.13, "600 K": 2.1, "900 K": 7.1}, "c": {"300 K": 0.14, "600 K": 2.1, "900 K": 6.7}}, "undoped_carriers_of_each_sign_per_cm3": {"300 K": 6.4e+17, "600 K": 1.4e+19, "900 K": 5.6e+19}, "fermi_level_above_the_conduction_band_bottom_eV": {"300 K": [-0.04, 0.02, 0.12, 0.33], "600 K": [-0.04, -0.02, 0.08, 0.32], "900 K": [-0.03, -0.02, 0.04, 0.3]}, "conductivity_mass_in_electron_masses": {"300 K": [0.2, 0.21, 0.3, 0.48], "600 K": [0.3, 0.31, 0.35, 0.5], "900 K": [0.38, 0.39, 0.4, 0.53]}, "seebeck_mass_in_electron_masses": {"300 K": [0.5, 0.55, 0.82, 1.2], "600 K": [0.8, 0.81, 0.94, 1.2], "900 K": [1.0, 1.0, 1.1, 1.3]}, "highest_power_factor_over_relaxation_time_1e10_W_per_m_K2_s": {"300 K": 11, "600 K": 34, "900 K": 59}, "doping_at_that_power_factor_per_cm3": {"300 K": 4e+20, "600 K": 4e+20, "900 K": 7e+20}, "seebeck_coefficient_at_that_power_factor_microvolt_per_K": {"300 K": -64, "600 K": -113, "900 K": -124}, "with_a_coefficient_of_at_least_100_microvolt_per_K": {"highest_power_factor_over_relaxation_time_1e10_W_per_m_K2_s": {"300 K": 10}, "doping_at_that_power_factor_per_cm3": {"300 K": 1e+20}, "seebeck_coefficient_at_that_power_factor_microvolt_per_K": {"300 K": -101}}, "gap_of_these_bands_eV": 0.16}, "structure": {"cell": {"a": 6.181, "b": 6.186, "c": 6.15}, "sites": [["Pd", "4a", 0.0062, 0.2346, 0], ["Sn", "4a", 0.1128, 0.6354, 0.1096], ["S", "4a", 0.1228, 0.1299, 0.3764]], "relaxed_in": "r²SCAN", "starting_structure": "a calculated one from the Open Quantum Materials Database"}, "ground_state": {"method": "r²SCAN", "program": "dft", "energy_above_hull_meV_per_atom": 0, "magnetic_order": "none"}, "notes_on_the_results": {"notes": ["The undoped crystal's own electrons and holes change the coefficient by 10 μV/K or more up to 10¹⁸ per cm³ at 300 K, up to 10¹⁹ at 600 K and up to 10²⁰ at 900 K, and the second set's often at heavier doping and lower temperature too. Those values hang on the gap, and on giving electrons and holes the same relaxation time. r²SCAN usually makes a gap too narrow. HSE06 gives these bands a gap of 0.33 eV.", "The bands have a gap of 0.16 eV, against a gap of 0.18 eV without spin–orbit coupling.", "Within 0.3 eV of their bottom, the conduction bands have minima at a point near k = (0.38, 0.5, 0.35) (4 valleys, in one spin–orbit branch), at a point near k = (0.38, 0.5, 0.35) (4 valleys, in one spin–orbit branch, 0.02 eV higher), at a point near k = (0, 0.08, 0) (2 valleys, in one spin–orbit branch, 0.07 eV higher), at Γ (one valley, in one spin–orbit branch, 0.10 eV higher) and further off at other points. Here k is in the reciprocal axes of the conventional cell. Valleys with a barrier of under 15 meV between them count as one. Where the coupling parts the spins, a valley that is named for a point may lie beside it.", "The highest power factor is sought among the dopings of 10¹⁷ to 10²¹ per cm³ that give the coefficient the carriers' own sign, and leave the Fermi level within 0.5 eV of the gap. At 300 K its coefficient is under 100 μV/K in size, so the carriers' own conduction of heat would leave a poor thermoelectric.", "The remaining notes are on the crystal's structure and ground state.", "In r²SCAN, a gap as narrow as this crystal's is often half the real one, or less."]}, "run_times": {"this_property": ["r²SCAN+SOC single point with band energies, 5 runs (12 atoms, 96 k-points): from 29 s (bands at 40 k-points) to 95 s (bands at 195 k-points) on 16 vCPUs (AMD EPYC), summing to 5.1 min.", "BoltzTraP2, band interpolation and Boltzmann transport (12 atoms, 24 bands, 550 irreducible k-points): 19 s on 4 vCPUs (AMD EPYC).", "BoltzTraP2, band interpolation and search for valleys (12 atoms, 24 bands, 550 irreducible k-points): 14 s on 4 vCPUs (AMD EPYC).", "Together these used 84 vCPU-minutes."]}}